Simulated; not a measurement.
{"formula": "LaCo0.75Ru0.25Si", "space_group": "P4/nmm", "property": "random alloy", "of": {"alloy": "LaCo1-xRuxSi", "x": 0.25}, "method": {"name": "r²SCAN+rVV10 on a special quasirandom cell of 48 atoms, at 0 K and without the entropy of mixing", "program": "The DFT code, and icet 4.0 for the arrangement", "known_error": "We have no test on such alloys, and in our tests on eight alloys of two metals, the mixing energy missed the measured or fitted one by 17 meV per atom on average, and by 48 in Cu–Au."}, "notes": ["The cell's spins were started in the antiferromagnetic order that was found for LaCoSi. No other start was tried, so a lower state may exist, and a real alloy's spins may be disordered. The mixing energy is taken from each end member's own lowest state, which for LaRuSi has no moments.", "In our tests on metals, r²SCAN made strong magnets' moments 14% too large on average, and gave moments to many that have no magnetic order, which can also shift a mixing energy.", "The cell holds only 4 Ru atoms, so it is a rough stand-in for a random alloy.", "The distances are means over each shared site's 4 nearest atoms.", "r²SCAN puts the magnetic metals Cr, Fe and Co too low in energy beside many of their compounds, so one that has been made can seem unstable, most of all where that element is among its competing phases. In our tests, the formation energies of CoSb, Co₂P, Zr₂Co, HfCo₂, FeGe, FeSi and Cr₃Si lay about 0.1 to 0.2 eV per atom above measured ones, but those of Pt's alloys with Cr or Fe (CrPt₃, FePt, FePt₃ and Fe₃Pt) lay about as far below."], "values": {"mixing_energy_meV_per_atom": 8.2, "interaction_parameter_eV_per_shared_site": 0.131, "formation_energy_eV_per_atom": -0.685, "net_spin_moment_μB_per_atom": null, "mean_sizes_of_spin_moments_in_atomic_spheres_μB": {"Co": 0.63}, "density_g_per_cm3": 6.54, "volume_Å3_per_atom": 20.03, "volume_above_vegards_law_percent": -0.4, "mean_nearest_neighbour_distances_Å": {"Co–Si": 2.33, "Ru–Si": 2.39}}, "structure": {"origin_choice": 2, "cell": {"a": 4.074, "c": 7.239}, "sites": [["La", "2c", 0.25, 0.25, 0.3126], [{"Co": 0.75, "Ru": 0.25}, "2a", 0.75, 0.25, 0], ["Si", "2c", 0.25, 0.25, 0.8385]], "relaxed_in": "r²SCAN+rVV10", "starting_structure": "one between the relaxed LaCoSi and LaRuSi, both begun in the structure of LaCoSi, which is a calculated one from the Materials Project"}, "ground_state": {"method": "r²SCAN+rVV10", "program": "dft", "energy_above_hull_meV_per_atom": 8}, "notes_on_the_results": {"notes": ["The mixing energy takes the end members on the cell's own k-points, and would be 8.1 meV per atom with them on their usual meshes. In our tests on small cells of metals, the k-points left errors of up to 4 meV per atom in the mixing energy.", "The cell's net moment of 0.01 μB per atom doesn't count as a value, since it depends on how this one arrangement shares the atoms between the two directions of spin.", "The structure is the supercell's average, in LaCoSi's symmetry, and the atoms lie up to 0.09 Å from its sites. A learned potential took the relaxation's first steps, and DFT finished it.", "The formation energy is relative to double hcp La, ferromagnetic fcc Co (lower in r²SCAN+rVV10 than its usual form), hcp Ru and diamond Si."]}, "run_times": {"this_property": ["r²SCAN+rVV10 single point, 14 runs: from 5 s (6 atoms, 72 k-points, spin-polarised) to 74 s (12 atoms, 400 k-points, spin-polarised) on 4 vCPUs, summing to 5.5 min.", "r²SCAN+rVV10 single point, 3 runs (spin-polarised, light settings): from 9 s (12 atoms, 250 k-points) to 35 s (24 atoms, 96 k-points) on 16 vCPUs, summing to 58 s.", "r²SCAN+rVV10 relaxation, 2 runs (spin-polarised, 5 steps): 11 s (6 atoms, 405 k-points) and 39 s (12 atoms, 400 k-points) on 16 vCPUs (Intel Xeon).", "r²SCAN+rVV10 relaxation (6 atoms, 720 k-points, spin-polarised, 5 steps): 72 s on 4 vCPUs (AMD EPYC 7R43).", "r²SCAN+rVV10 relaxation, 2 runs (12 atoms, spin-polarised, 6 steps): 5 s (245 k-points) and 5 s (200 k-points) on one H100 GPU.", "r²SCAN+rVV10 single point (6 atoms, 384 k-points, spin-polarised, light settings): 37 s on 4 vCPUs (Intel Xeon Platinum 8488C).", "r²SCAN+rVV10 single point with band energies, 3 runs (12 atoms, 400 k-points, spin-polarised): from 16 s (bands at 36 k-points) to 2.1 min (bands at 190 k-points) on 16 vCPUs, summing to 3.0 min.", "The learned potential PET-MAD, first guess at the structure, which DFT may not use (6 atoms): 10 s on 4 vCPUs (AMD EPYC).", "r²SCAN+rVV10 single point, 11 runs (6 atoms): from 5 s (384 k-points, light settings) to 39 s (960 k-points) on 4 vCPUs, summing to 2.4 min.", "r²SCAN+rVV10 single point, 6 runs (spin-polarised): from 11 s (12 atoms, 196 k-points, light settings) to 21 min (48 atoms, 120 k-points) on 16 vCPUs (Intel Xeon), summing to 23 min.", "r²SCAN+rVV10 relaxation, 3 runs (6 atoms): from 13 s (128 k-points, 2 steps) to 17 s (294 k-points, 5 steps) on 4 vCPUs (Intel Xeon), summing to 46 s.", "r²SCAN+rVV10 relaxation (48 atoms, 60 k-points, spin-polarised, 6 steps): 11 min on 16 vCPUs (Intel Xeon).", "r²SCAN+rVV10 single point with band energies (6 atoms, 384 k-points, bands at 160 k-points): 14 s on 4 vCPUs (Intel Xeon).", "The learned potential PET-OMat, relaxations of the shaken end members, with the choice of their supercell (48 atoms): 17 s on 4 vCPUs (Intel Xeon).", "icet and the learned potential PET-OMat, search for a special quasirandom structure, and its relaxation to start DFT from (48 atoms): 19 s on 4 vCPUs (Intel Xeon).", "Together these used 11 vCPU-hours and 9 s of an H100.", "Its runs, timed or not, include those on its pure end members."]}}